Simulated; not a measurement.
{"formula": "Na3LiNp2Se6", "space_group": "C2/m", "property": "band gap", "method": {"name": "HSE06, without phonons or spin–orbit coupling", "program": "dft", "known_error": "We have no test on such magnets, and in our tests on four magnetic dioxides of actinides HSE06 missed the measured gap by 0.3 eV on average."}, "notes": ["Whether the gap is direct is judged in the zone of the magnetic cell, which is twice as large as the crystal's primitive cell and folds its bands.", "Spin–orbit coupling, which is left out, splits a partly filled f shell, and may change this gap markedly.", "The remaining notes are on the crystal's structure and ground state.", "A partly filled 5f shell has several states in r²SCAN, and a calculation can end in one that is up to 0.1 eV per atom above the lowest, with another gap and another ranking of the magnetic orders.", "The ground state's moments on neptunium are the spins alone, without the orbital moments that spin–orbit coupling brings. The real moments on neptunium, and their order, may be quite different, or they may vanish.", "r²SCAN puts the filled 5f levels of neptunium too high and the empty ones too low, so the real gap may be much wider than r²SCAN's.", "r²SCAN+rVV10 can choose the wrong magnetic order, or give one to a crystal that really has none."], "caution": "The crystal's structure or ground state is in some doubt; see the notes after the results.", "structure": {"cell": {"a": 7.13, "b": 12.342, "c": 7.208, "beta": 109.22}, "sites": [["Na", "2a", 0, 0, 0], ["Na", "4g", 0, 0.337, 0], ["Li", "2d", 0, 0.5, 0.5], ["Np", "4h", 0, 0.167, 0.5], ["Se", "4i", 0.2359, 0, 0.7309], ["Se", "8j", 0.2476, 0.3294, 0.7306]], "relaxed_in": "r²SCAN+rVV10", "starting_structure": "a calculated one from the Alexandria database"}, "values": {"band_gap_eV": 2.21, "gap_type": "direct", "least_direct_gap_eV": 2.21, "band_gap_with_spin_orbit_eV": null}, "ground_state": {"method": "r²SCAN+rVV10", "program": "dft", "energy_above_hull_meV_per_atom": 0, "band_gap_eV": 1.15, "band_gap_with_spin_orbit_eV": 1.03, "magnetic_order": "antiferromagnetic"}, "notes_on_the_results": {"notes": ["HSE06 with spin–orbit coupling isn't set up here for magnets. The change that the coupling makes in r²SCAN+rVV10 would leave a gap of 2.09 eV, but what it does to this partly filled shell there needn't hold in HSE06.", "The remaining notes are on the crystal's structure and ground state.", "The ground state's band edges weren't searched for again with spin–orbit coupling, so its gap with that may be too wide."]}, "run_times": {"this_property": ["HSE06 single point with band energies, 2 runs (24 atoms, 18 k-points, bands at 7 k-points, spin-polarised): 17 to 79 min each on 32 vCPUs (Intel Xeon).", "PBEsol+U single point, 2 runs (24 atoms, 4 k-points, spin-polarised): 26 s to 5.6 min each on 4 vCPUs (Intel Xeon).", "PBEsol+U search for the lowest filling of the orbitals (24 atoms, 4 k-points, spin-polarised, light settings): 9.3 min on 4 vCPUs (Intel Xeon).", "Together these used 52 vCPU-hours."]}}